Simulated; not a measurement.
{"fragment": "SiH", "formula": "SiH", "face": "Ir(211)", "about": "Part of a network of reactions for the thermal atomic layer deposition of Ir on itself. The slab was cut from the crystal at rev-vdW-DF2's lattice (a = 3.859 Å), and is 8.5 Å thick, with its lowest 50% of atoms held. It has (111) terraces three atoms wide, between (100) steps. In rev-vdW-DF2's tests of this slab with Cl, CO and an adatom, a finer k-mesh than the energies' moved an energy of adsorption by up to 0.008 eV (0.4%), a wider cell (where the site was the same) by 0.009 eV (0.5%), and more held layers by 0.02 eV (1.2%), where the percentages are of those energies' mean size.", "method": "Plane-wave PAW DFT. rev-vdW-DF2 made the structures and vibrations, from starts that learned potentials proposed, and r²SCAN+rVV10, optB88-vdW and RPBE are single points on those structures. optB88-vdW is close kin to rev-vdW-DF2, so their agreement shows little, and RPBE has no dispersion, so it binds large fragments too weakly. A star marks what is adsorbed. Each fragment is alone in its cell on a clean face, where a film that grows is crowded and rough. Energies are electronic, with no zero-point energy unless they say so. The slab is Ir72, with its lowest 36 atoms held, in a cell of 1.09 nm² by 25 Å, with a dipole correction. Its k-mesh is 2×2 shifted for structures and 3×3 shifted for energies, which are extrapolated from a Gaussian smearing of 0.2 eV. Each energy had a search for lower electronic states. rev-vdW-DF2's also tested for a magnet, and the other methods have spin only where it found one. Free molecules and solids were relaxed in rev-vdW-DF2 too, in cells and meshes of their own, and each method has one cutoff for them and the slab. Atoms count as bonded within 1.22 times the sum of their covalent radii plus 0.1 Å, and hollows of different stacking aren't told apart. Wavenumbers are with the slab held still, so by the reduced mass the stretch of a bond to one of its atoms is too low, by up to about half where that atom is much the lighter.", "search": "The learned potential PET-MAD relaxed 32 starts, which were made by docking it at random sites. It then tried 16 changes to the lowest. Another learned potential relaxed 48 more starts. DFT relaxed 2 of the proposed structures.", "known_errors": ["Against 9 binding energies of H, O and small molecules on Ru, Rh and Ir, derived from measurements, the mean absolute error was 0.33 eV (29% of the mean size) in rev-vdW-DF2, 0.49 (43%) in r²SCAN+rVV10, 0.33 (29%) in optB88-vdW and 0.29 (25%) in RPBE. In rev-vdW-DF2, all of them were too strong. RPBE's error is mostly that of NH₃ and two alkanes, which it binds too weakly or not at all. In rev-vdW-DF2, 7 differences between them of over 0.2 eV (0.61 on average) were 25% off, and 100% had the right sign. So rev-vdW-DF2 missed our pass mark (0.2 eV and 25%, with differences under 50% off and 85% right in sign). Trends between faces are barely tested. No measured case had a halogen, a precursor or a large ligand, or was on Mo or a compound.", "A random 75 early fragments were searched again, about three times as hard and from another seed. In rev-vdW-DF2 that found a state over 0.1 eV lower (3% of a mean formation energy) in 6 of them, by at most 0.8 eV. The larger ones among them had had about 50 to 65 starts on PET-MAD, where later ones have 112."], "first_starts_that_became_something_else_on_PET-MAD": {"H* + Si*": 19}, "formation_energy_eV": {"reaction": "SiH4(g) → SiH* + 1.5 H2(g)", "rev-vdW-DF2": -2.87, "r²SCAN+rVV10": -3.22, "optB88-vdW": -2.65, "RPBE": -2.41, "range": "0.81 eV, 29% of their mean size (0.57 eV without RPBE)", "signs": "agree"}, "in_rev-vdW-DF2": {"bonded": "Si to 5 Ir", "bonds_to_the_slab_Å": {"Si1–Ir(s)": [2.44, 2.44, 2.44, 2.44, 2.99]}, "own_bonds_Å": {"Si1–H2": 1.5}, "bader_charge_e": 0.89, "bader_charges_e": {"Si1": 1.5, "H2": -0.6}, "work_function_eV": {"clean": 5.53, "with_it": 5.45}, "d_band_centre_of_the_bonded_atoms_when_clean_eV": -2.1, "largest_move_of_a_slab_atom_Å": 0.06, "wavenumbers_cm-1": "240 247 341 524 542 2117", "poses_and_their_eV_above_it_on_the_structures_mesh": [["Si to 5 Ir", 0.0], ["Si to 3 Ir", 0.95]], "structure_Å": "Si1 0.00 0.00 0.63; H2 0.47 0.58 1.93; Ir(s) 1.36 -0.53 -1.32; Ir(s) -0.79 1.23 -1.32; Ir(s) 1.70 2.08 -0.69; Ir(s) -2.28 -0.61 0.02; Ir(s) -0.14 -2.35 0.02"}, "run_times": ["a search for a fragment's poses with the learned potential PET-MAD (74 atoms): 234 s on 16 vCPUs (Intel Xeon).", "relaxations with a learned potential, and not DFT (74 atoms): 8 s on one shared H100.", "rev-vdW-DF2 relaxation of a slab, 3 runs (72 to 74 atoms): 37 to 365 s each on 16 vCPUs (AMD EPYC, Intel Xeon).", "rev-vdW-DF2 single point on a slab, with a search for lower electronic states, 3 runs (72 to 74 atoms): 23 to 314 s each on 16 vCPUs (AMD EPYC).", "r²SCAN+rVV10 single point on a slab, with a search for lower electronic states, 2 runs (72 to 74 atoms): 120 to 254 s each on 16 vCPUs (AMD EPYC).", "optB88-vdW single point on a slab, with a search for lower electronic states, 2 runs (72 to 74 atoms): 48 to 59 s each on 16 vCPUs (AMD EPYC).", "RPBE single point on a slab, with a search for lower electronic states, 2 runs (72 to 74 atoms): 37 to 90 s each on 16 vCPUs (AMD EPYC, Intel Xeon).", "rev-vdW-DF2 force constants of an adsorbate by finite differences in the DFT code (74 atoms): 208 s on 16 vCPUs (AMD EPYC)."]}